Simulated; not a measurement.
{"formula": "K2VH2F8", "space_group": "P2_1/c", "property": "magnetic ordering temperature, exchange couplings and magnons", "method": {"name": "r²SCAN+U (U = 1 eV on V) fit to collinear orders' energies, with a classical Monte Carlo", "program": "The DFT code and UppASD 6.0.2", "known_error": "On oxides and fluorides with a U it was mostly too low, and came within a quarter of the measured ordering temperature for 7 of 9 in our first test but only 1 of 11 in a second, where it gave 0.1 to 2 times the measured one, and it was far too high for a ferromagnetic iodide."}, "notes": ["These values belong to the calculated collinear order, which may well not be the real one, and another order would have others.", "The couplings are from the energies of collinear orders, with the relaxed crystal held. 15 runs were made, in cells of up to 52 atoms. The k-meshes have 12 to 24 points.", "The Curie–Weiss temperature is much rougher than an ordering temperature, and can have the wrong sign where couplings compete.", "A coupling's neighbours are the number of such pairs that an atom of its first site has, on average.", "With the same couplings, quantum spins S would have mean-field and Curie–Weiss temperatures (S + 1)/S times as large as these classical ones.", "With a U the couplings and magnons may still be too strong. Classical spins order too low, which can hide that in the temperature.", "The remaining notes are on the crystal's structure and ground state.", "In our tests on five chlorides and bromides, the gap in r²SCAN with a U was up to 1.5 eV too narrow. We have tested no fluoride, whose gap may be several eV too narrow.", "r²SCAN+U can choose the wrong magnetic order, or give one to a crystal that really has none.", "A U can give moments to a compound with one d electron that really has none, as it does the metal SrVO₃, and VO₂, whose ions really pair."], "caution": "Some of these results are doubtful; see the notes after them.", "values": {"curie_temperature_K": 0.18, "mean_field_temperature_K": 0.27, "curie_weiss_temperature_K": 0.27, "model_keeps_the_order": true, "magnon_bandwidth_meV": 0.26, "spin_wave_stiffness_meV_Å2": 0.63, "exchange_stiffness_pJ_per_m": 0.0, "mean_spins_with_what_they_induce_μB": {"V": 1.0}, "chief_couplings": [{"pair": "V–V", "distance_Å": 5.24, "neighbours": 2, "J_meV": 0.02}, {"pair": "V–V", "distance_Å": 5.84, "neighbours": 4, "J_meV": 0.0}, {"pair": "V–V", "distance_Å": 7.74, "neighbours": 4, "J_meV": 0.0}]}, "structure": {"cell": {"a": 5.242, "b": 7.974, "c": 8.534, "beta": 92.25}, "sites": [["K", "4e", 0.4271, 0.1866, 0.7104], ["V", "2a", 0, 0, 0], ["H", "4e", 0.1357, 0.6652, 0.0534], ["F", "4e", 0.0926, 0.2278, 0.9648], ["F", "4e", 0.1714, 0.0046, 0.1906], ["F", "4e", 0.2835, 0.5684, 0.4017], ["F", "4e", 0.2986, 0.6077, 0.0611]], "relaxed_in": "r²SCAN+U (U = 1 eV on V)", "starting_structure": "a guess, made by putting other elements into another crystal's structure, and relaxing or resizing it with learned potentials"}, "ground_state": {"method": "r²SCAN+U", "program": "dft", "energy_above_hull_meV_per_atom": 0, "magnetic_order": "ferromagnetic", "kind_of_order_is_decided_in_this_method": false}, "notes_on_the_results": {"notes": ["They are fitted to E = −Σ J e·e over pairs of unit vectors, so a positive J favours parallel spins. There are 5 couplings, out to 8.5 Å, which take in those of longer bonds. Of the couplings, 2 are too small to tell from none, and taken as none. The fit has no separate term for one bond within that reach, at 7.96 Å, so its coupling is either missing or taken in by others. The fit misses the energies by 0.00 meV per spin, where those energies span 0.06 meV per spin.", "All of one atom's couplings add up to: V +0.07 meV.", "In the model this order is stable against every small turn, so no spiral, canting or other order lies lower.", "The magnons are from linear spin-wave theory without anisotropy. Their stiffness is the geometric mean of three principal values that run from 0.40 to 1.4 meV Å².", "The remaining notes are on the crystal's structure and ground state.", "The magnetic order is undecided, since the lowest states are too close to rank with confidence."]}, "run_times": {"this_property": ["r²SCAN+U single point, 14 runs (spin-polarised): from 13 s (52 atoms, 16 k-points) to 31 s (52 atoms, 18 k-points) on 16 vCPUs (Intel Xeon), summing to 5.3 min.", "r²SCAN+U single point (26 atoms, 24 k-points, spin-polarised): 34 s on 4 vCPUs (Intel Xeon).", "UppASD, classical Heisenberg Monte Carlo temperature scan with the model's ground state and spin waves (2 spins and 10 couplings per cell, supercells of some thousands of spins): 20 s on 16 vCPUs (AMD EPYC).", "Together these used 92 vCPU-minutes."]}}